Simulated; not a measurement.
{"formula": "Mg3PtN", "space_group": "Pm-3m", "property": "relaxed structure and formation energy", "method": {"name": "r²SCAN", "program": "our DFT code", "known_error": "On compounds other than oxides and halides in our tests, it missed measured formation enthalpies by 0.06 eV per atom and volumes by 1.6% on average. Its competing phases and elements may have used any of our builds. Put on one zero, their energies agreed within 0.13 meV per atom in nine of ten, but about one magnetic run in fifty ended in another state."}, "notes": ["A learned potential took the relaxation's first steps, and DFT finished it. No distortion of lower symmetry was looked for, except any that an order of spins or orbitals brings, so the crystal may be unstable against one.", "The values with spin–orbit coupling rest on a further run, with no atom moved. All the others leave it out. In our tests on six compounds, our DFT code and VASP differed by 0.01 eV per atom on average in the coupling's effect on the formation energy.", "The hull is built from a list of measured and predicted phases of these elements, in the same method. Most of those were relaxed by a learned potential and then loosely by DFT, which in a few left the potential's cell as it was.", "In our tests the cohesive energies of 22 transition metals missed by 0.4 eV per atom on average, and a compound carries its elements' errors in proportion.", "The states at the Fermi level are averaged over about 0.1 eV.", "The formation energy is relative to hcp Mg, fcc Pt and N₂ molecules.", "Our list of phases has no other structure of this formula, so none was compared."], "values": {"formation_energy_eV_per_atom": -0.729, "energy_above_hull_meV_per_atom": 142, "cohesive_energy_eV_per_atom": 3.85, "band_gap_eV": 0.0, "states_at_fermi_level_per_eV_per_atom": 0.32, "unenhanced_sommerfeld_coefficient_mJ_per_K2_per_mol_of_atoms": 0.76, "density_g_per_cm3": 6.48, "volume_Å3_per_atom": 14.46, "magnetic_order": "none", "formation_energy_with_spin_orbit_eV_per_atom": -0.704, "band_gap_with_spin_orbit_eV": 0.0, "states_at_fermi_level_with_spin_orbit_per_eV_per_atom": 0.32, "dimensions_of_bonding": 3, "is_polar": false, "nearest_neighbours_Å": {"Mg–N": 2.08, "Mg–Pt": 2.95}, "neighbours": {"Mg": "2 N at 2.08 Å (180° apart), 8 Mg at 2.95 Å and 4 Pt at 2.95 Å", "Pt": "12 Mg at 2.95 Å [cuboctahedron]", "N": "6 Mg at 2.08 Å [NMg₆ octahedron]"}, "lowest_mixture_of_other_formulas": [{"formula": "Mg3N2", "space_group": "Ia-3", "share_of_atoms": 0.5, "formation_energy_eV_per_atom": -0.922, "structure_is_from": "the Materials Project"}, {"formula": "Mg3Pt2", "space_group": "C2/c", "share_of_atoms": 0.5, "formation_energy_eV_per_atom": -0.82, "structure_is_from": "our own calculations"}], "energy_above_that_mixture_meV_per_atom": 142}, "structure": {"cell": {"a": 4.166}, "sites": [["Mg", "3c", 0, 0.5, 0.5], ["Pt", "1a", 0, 0, 0], ["N", "1b", 0.5, 0.5, 0.5]], "relaxed_in": "r²SCAN", "before_relaxation": {"source": "a calculated one from the Open Quantum Materials Database", "space_group": "Pm-3m", "cell": {"a": 4.185}, "sites": [["Mg", "3c", 0, 0.5, 0.5], ["Pt", "1a", 0, 0, 0], ["N", "1b", 0.5, 0.5, 0.5]]}}, "notes_on_the_results": {"notes": ["No lower state came from starting with parallel or opposed spins. The first, coarse run had moments, which died in the relaxation."]}, "run_times": {"relaxation_and_ground_state": ["The learned potential PET-MAD, first guess at the structure, which DFT may not use (5 atoms): 11 s on 4 vCPUs (AMD EPYC).", "Our DFT code, r²SCAN single point, 9 runs: from 3 s (5 atoms, 500 k-points, spin-polarised, light settings) to 15 s (10 atoms, 250 k-points, spin-polarised, light settings) on 4 vCPUs, summing to 70 s.", "Our DFT code, r²SCAN relaxation, 2 runs (5 atoms, 500 k-points, spin-polarised, 4 steps): 10 to 11 s each on 4 vCPUs (AMD EPYC).", "Our DFT code, r²SCAN single point with band energies (5 atoms, 686 k-points, bands at 118 k-points): 9 s on 4 vCPUs (AMD EPYC).", "Our DFT code, r²SCAN single point with density of states (5 atoms, 256 k-points, 2,048-point k-mesh for the density of states): 8 s on 4 vCPUs (AMD EPYC).", "Our DFT code, r²SCAN+SOC single point with density of states (5 atoms, 256 k-points, 2,048-point k-mesh for the density of states): 13 s on 4 vCPUs (AMD EPYC).", "Together these used 8.8 vCPU-minutes."]}}